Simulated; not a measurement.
{"formula": "CsPbMn2Cl8", "space_group": "P-3", "property": "magnetic ground state among collinear orders", "method": {"name": "r²SCAN+U+rVV10 (U = 1.7 eV on Mn)", "program": "dft", "known_error": "On oxides and halides with a U in our tests, it told rightly whether a magnet has a net moment or is an antiferromagnet in 158 of 184, missed measured ordered moments by 0.3 μB on average, and gave an order to 10 of 11 that really have none. Its competing phases and elements may have used any of our builds. Put on one zero, their energies agreed within 0.13 meV per atom in nine of ten, but about one magnetic run in fifty ended in another state."}, "notes": ["The moments are spins alone, and a site's is that within a sphere whose radius is about 0.4 of its atom's shortest bond.", "A label such as Cl2 counts that element's sites, in the structure's order.", "The values with spin–orbit coupling rest on a further run, with no atom moved and the spins started along c. All the others leave it out.", "In our tests on five chlorides and bromides, the gap in r²SCAN with a U was up to 1.5 eV too narrow."], "caution": "Some of these results are doubtful; see the notes after them.", "structure": {"cell": {"a": 6.492, "c": 9.451}, "sites": [["Cs", "1a", 0, 0, 0], ["Pb", "1b", 0, 0, 0.5], ["Mn", "2d", "1/3", "2/3", 0.2455], ["Cl", "2d", "1/3", "2/3", 0.0041], ["Cl", "6g", -0.0171, 0.3263, 0.3237]], "relaxed_in": "r²SCAN+U+rVV10 (U = 1.7 eV on Mn)", "starting_structure": "a calculated one from the Alexandria database"}, "values": {"magnetic_order": "ferromagnetic", "kind_of_order_is_decided_in_this_method": true, "net_moment_μB_per_formula_unit": 9.0, "magnetisation_T": 0.3, "site_moments_μB": {"Pb": -0.12, "Mn": 4.18, "Cl2": -0.05}, "with_spin_orbit": {"sizes_of_spin_moments_μB": {"Mn": 4.18}, "net_spin_moment_μB_per_formula_unit": 9.0}, "without_it_on_the_same_k_points": {"sizes_of_spin_moments_μB": {"Mn": 4.18}, "net_spin_moment_μB_per_formula_unit": 9.0}, "list_of_orders": [{"order": "parallel spins", "energy_meV_per_magnetic_atom": 0}, {"order": "spins opposed in all of the Mn–Mn pairs at 5.97 Å and none at 6.10 Å", "energy_meV_per_magnetic_atom": 4.3}, {"order": "spins opposed in 2/3 of the Mn–Mn pairs at 5.97 Å and 2/3 at 6.10 Å", "energy_meV_per_magnetic_atom": 48}, {"order": "spins opposed in 1/3 of the Mn–Mn pairs at 5.97 Å and 2/3 at 6.10 Å", "energy_meV_per_magnetic_atom": 49}]}, "ground_state": {"method": "r²SCAN+U+rVV10", "program": "dft", "energy_above_hull_meV_per_atom": 108}, "notes_on_the_results": {"notes": ["By their coarse meshes of k-points, the list's energies can be several meV off.", "This is the lowest state found from eight collinear starts. The list's distances and energies, per Mn, are from rougher runs with fewer k-points, on the structure relaxed from parallel spins. With the full k-points, and relaxed only where that promised a gain, the best other state lies 4.4 meV per Mn higher. The list leaves out further states, from +78 up.", "The electrons with a U may settle in several states, and this is the lowest that a search found in this cell."]}}